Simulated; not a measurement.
{"guest": "P", "face": "Rh(100)", "about": "P on the face and between the atoms under it. That bears on whether it gathers at the face of a growing film of Rh, or is buried in it.", "coverage": "1 P atom in the cell, or 1.7 on each nm²", "method": "Plane-wave PAW DFT in VASP 6.6.1, with its usual datasets at 450 eV. rev-vdW-DF2 made the structures, from the proposals of the learned potential PET-MAD. RPBE, BEEF-vdW and r²SCAN+rVV10 are single points on those, with all lengths scaled to each one's own lattice. The face is an ideal one, in a small cell with no other defect, and energies are electronic unless they say otherwise. The slab is Rh48, 9.4 Å thick with its lowest 16 atoms held, in a cell of 0.58 nm² by 23 Å. Its k-mesh is 3×3 for structures and 5×5 for energies, which are extrapolated from a Gaussian smearing of 0.2 eV, and have a dipole correction. The slab's runs have no spin, and each state was tested for a magnet from one start in rev-vdW-DF2. Against rev-vdW-DF2's, lengths are +1.2% in RPBE, +1.2% in BEEF-vdW, -0.3% in r²SCAN+rVV10. A depth is measured from the surface that a ball of radius 4 Å traces as it rolls over the film's nuclei. An atom is on the face where that is negative, shallow down to 2.15 Å, and deep from there to 4.3 Å.", "search": "PET-MAD relaxed 37 starts of the atom, on the face and under it, and found 4 minima that leave the other atoms on their sites. DFT relaxed the lowest few of each zone, and also started in up to three shallow holes where PET-MAD has no minimum. A zone's state is the lowest that ended there. Any structure in which whole planes of the film had slid was set aside, even if lower, since these values are for the unfaulted film. PET-MAD then tried 19 bands between near minima, and 48 pushes of the atom. A top is the highest saddle that DFT converged on the lowest route that was found between two states, and was followed down on both sides. A route may begin at any site on the face whose depth is less than −0.8 Å, since moves along the face are taken to be easier. A lower state or route may exist, and a hop this near the face needn't have the bulk's barrier. Last, as a test, each buried state with a film atom over 0.6 Å off its clean site was shaken at random, by about 0.08 Å an atom, and relaxed again. One such shake can miss an unstable state.", "known_errors": ["Our check against measurements, mostly quoted ones, had only lone atoms in pure metals, with no halogen and only two on a lattice site. It added the interstitials' zero-point energies. For the deepest H's energy against the enthalpy of solution in the bulk, in 14 cases (H), rev-vdW-DF2 was off by a mean 0.11 eV (24% of their mean size), and by 21% in the changes between them, which met our mark. The first figure is 42% in RPBE, 52% in BEEF-vdW and 23% in r²SCAN+rVV10. For the face's state against the deepest, beside the enthalpy of segregation, in 15 cases (C, S, Si and H), rev-vdW-DF2 was off by a mean 0.29 eV (23% of their mean size), and by 56% in the changes between them, which missed our mark. The first figure is 25% in RPBE, 25% in BEEF-vdW and 30% in r²SCAN+rVV10. Those on a lattice site were off by 0.70 eV (50%) and 0.75 eV (79%), against measurements that we had marked beforehand as weak.", "For the barriers against measured ones, most of which are of diffusion in the bulk and were set beside the inner hop's, in 15 cases (C, H, N and O), rev-vdW-DF2 was off by a mean 0.24 eV (18% of their mean size), and by 34% in the changes between them, which missed our mark. The first figure is 17% in RPBE, 19% in BEEF-vdW and 19% in r²SCAN+rVV10.", "In random samples, the differences between a case's states and tops moved by a mean 0.01 eV (1% of their mean size) and at most 0.10 eV, in 174 cases, with two more k-points each way in rev-vdW-DF2. Lone atoms' formation energies then moved by a mean 0.01 eV (1% of their mean size) and at most 0.14 eV, in 171 cases. The Bader charges' grid wasn't tested.", "Our DFT code, a second code with its own datasets, differed on the energies between states and tops by a mean 0.02 eV (1% of their mean size) and at most 0.14 eV, in 122 cases, and in r²SCAN+rVV10 by a mean 0.02 eV (1% of their mean size) and at most 0.15 eV, in 122 cases. It didn't repeat the formation energies.", "On lattice sites, a larger slab moved those differences in rev-vdW-DF2 by a mean 0.11 eV (13% of their mean size) and at most 0.53 eV, in 18 cases, and the formation energies by a mean 0.09 eV (5% of their mean size) and at most 0.59 eV, in 20 cases.", "Between the atoms, a larger slab moved those differences in rev-vdW-DF2 by a mean 0.08 eV (4% of their mean size) and at most 0.37 eV, in 9 cases, and the formation energies by a mean 0.05 eV (4% of their mean size) and at most 0.20 eV, in 9 cases.", "With three times the starts, on the same potential, 1 of 119 states and 1 of 15 tops were new or over 0.05 eV lower."], "states": {"on the face": {"formation_energy_eV": {"from": "PH3 less 3/2 H2, in the gas", "rev-vdW-DF2": -2.99, "RPBE": -2.5, "BEEF-vdW": -2.7, "r²SCAN+rVV10": -3.12, "range": "0.62 eV, 22% of their mean size", "signs": "agree"}, "in_rev-vdW-DF2": {"depth_Å": -1.68, "height_over_the_clean_face's_outermost_atoms_Å": 1.28, "nearest_neighbours_Å": {"Rh": [2.3, 2.3, 2.3, 2.3]}, "bader_charge_e": 0.11, "largest_move_of_a_film_atom_Å": 0.09, "strain_energy_of_the_film_without_its_guests_on_the_structures_mesh_eV": 0.14, "wavenumbers_cm-1": "273 275 275", "it_and_its_neighbours_Å": "P 0.00 0.00 1.28; Rh 0.00 1.95 0.07; Rh -1.95 0.00 0.07; Rh 1.96 0.00 0.07; Rh 0.00 -1.96 0.07"}}, "shallow": "No minimum was found that leaves the other atoms on their sites. DFT's starts there ended 2 on the face.", "deep": {"formation_energy_eV": {"from": "PH3 less 3/2 H2, in the gas", "rev-vdW-DF2": 0.14, "RPBE": 0.25, "BEEF-vdW": 0.04, "r²SCAN+rVV10": 0.04, "range": "0.21 eV, 179% of their mean size", "signs": "agree"}, "energy_over_that_on_the_face_eV": {"rev-vdW-DF2": 3.13, "RPBE": 2.75, "BEEF-vdW": 2.74, "r²SCAN+rVV10": 3.15, "range": "0.41 eV, 14% of their mean size", "signs": "agree"}, "in_rev-vdW-DF2": {"depth_Å": 2.37, "height_over_the_clean_face's_outermost_atoms_Å": -2.66, "nearest_neighbours_Å": {"Rh": [2.14, 2.26, 2.26, 2.26, 2.26]}, "bader_charge_e": 0.35, "largest_move_of_a_film_atom_Å": 1.31, "strain_energy_of_the_film_without_its_guests_on_the_structures_mesh_eV": 3.05, "wavenumbers_cm-1": "320 321 447", "it_and_its_neighbours_Å": "P 0.00 0.00 -2.66; Rh 0.00 0.01 -0.52; Rh 0.00 -1.98 -3.73; Rh 1.99 0.00 -3.73; Rh -1.99 0.00 -3.73; Rh 0.00 1.99 -3.73"}}}, "barriers": {"rates": "By transition-state theory for one atom, at kT/h over the highest in free energy of the top and the two states, with no tunnelling or count of equivalent paths. Only that atom vibrates, harmonically and as in rev-vdW-DF2, with modes under 50 cm⁻¹ raised to that. At a top it has the two modes across its own motion.", "°C": [200, 300, 400], "from the face to the deep state": {"route": "PET-MAD's route has 4 saddles, of which DFT tried the highest 4. DFT tried the tops of 3 routes.", "inward": {"barrier_eV": {"rev-vdW-DF2": 3.65, "RPBE": 3.08, "BEEF-vdW": 3.18, "r²SCAN+rVV10": 3.63, "range": "0.57 eV, 17% of their mean size"}, "rev-vdW-DF2_zero_point_change_to_the_top_eV": 0.01, "rev-vdW-DF2_prefactor_at_300_°C_per_s": "3.1e+12", "log10_rate_constant_per_s": {"rev-vdW-DF2": [-26.4, -19.6, -14.9], "RPBE": [-20.4, -14.7, -10.6], "BEEF-vdW": [-21.4, -15.5, -11.3], "r²SCAN+rVV10": [-26.2, -19.5, -14.7], "range": [6.0, 4.9, 4.3]}}, "outward": {"barrier_eV": {"rev-vdW-DF2": 0.52, "RPBE": 0.33, "BEEF-vdW": 0.44, "r²SCAN+rVV10": 0.48, "range": "0.19 eV, 43% of their mean size"}, "rev-vdW-DF2_zero_point_change_to_the_top_eV": -0.01, "rev-vdW-DF2_prefactor_at_300_°C_per_s": "5.2e+12", "log10_rate_constant_per_s": {"rev-vdW-DF2": [7.2, 8.2, 8.9], "RPBE": [9.3, 9.9, 10.3], "BEEF-vdW": [8.1, 8.9, 9.5], "r²SCAN+rVV10": [7.7, 8.6, 9.2], "range": [2.1, 1.7, 1.4]}}, "top_in_rev-vdW-DF2": {"depth_Å": -0.32, "height_over_the_clean_face's_outermost_atoms_Å": -0.18, "nearest_neighbours_Å": {"Rh": [2.13, 2.13, 2.18, 2.18]}, "bader_charge_e": 0.34, "largest_move_of_a_film_atom_Å": 2.84, "strain_energy_of_the_film_without_its_guests_on_the_structures_mesh_eV": 4.07, "wavenumbers_cm-1": "422 507", "it_and_its_neighbours_Å": "P 0.00 0.00 -0.18; Rh 2.12 0.00 0.06; Rh -2.12 0.00 0.06; Rh 0.00 -2.16 0.12; Rh 0.00 2.16 0.12"}, "minima_on_its_two_sides_in_rev-vdW-DF2": {"outer": {"is": "with one of the film's atoms moved by over 1.5 Å", "depth_Å": -1.76, "eV_against_the_top_on_the_structures_mesh": -0.98}, "inner": {"is": "with one of the film's atoms moved by over 1.5 Å", "depth_Å": 1.67, "eV_against_the_top_on_the_structures_mesh": -0.36}}}}, "notes_on_the_results": {"doubts": ["The deep state has one of the film's atoms 1.3 Å off its site, so its energy includes that rearrangement."]}, "run_times": ["rev-vdW-DF2 single points on a crystal at several volumes in VASP (1 atoms): 361 s on 16 vCPUs (AMD EPYC).", "RPBE single points on a crystal at several volumes in VASP (1 atoms): 28 s on 16 vCPUs (Intel Xeon).", "BEEF-vdW single points on a crystal at several volumes in VASP (1 atoms): 242 s on 16 vCPUs (Intel Xeon).", "r²SCAN+rVV10 single points on a crystal at several volumes in VASP (1 atoms): 82 s on 16 vCPUs (AMD EPYC).", "a search with the learned potential PET-MAD, 5 runs (48 to 49 atoms): 21 to 1,774 s each on 16 vCPUs (AMD EPYC, Intel Xeon).", "rev-vdW-DF2 relaxation of a slab in VASP, with the learned potential PET-MAD choosing the steps, 8 runs (48 to 49 atoms): 665 to 4,034 s each on 16 vCPUs (AMD EPYC, Intel Xeon).", "rev-vdW-DF2 single point on a slab in VASP, with Bader's charges by critic2, 5 runs (48 to 49 atoms): 809 to 1,436 s each on 16 vCPUs (AMD EPYC).", "RPBE, BEEF-vdW and r²SCAN+rVV10 single points on a slab in VASP, 4 runs (48 to 49 atoms): 4,658 to 5,725 s each on 16 vCPUs (AMD EPYC, Intel Xeon).", "rev-vdW-DF2 test for spin in VASP (48 atoms): 4,755 s on 16 vCPUs (AMD EPYC).", "rev-vdW-DF2 test for spin, force constants of a guest, and single point without it in VASP, 4 runs (49 atoms): 2,147 to 9,565 s each on 16 vCPUs (AMD EPYC, Intel Xeon).", "rev-vdW-DF2 search for a saddle in VASP, with the learned potential PET-MAD choosing the steps, 7 runs (49 atoms): 1,621 to 3,939 s each on 16 vCPUs (AMD EPYC, Intel Xeon).", "rev-vdW-DF2 relaxations from a saddle's two sides in VASP, with the learned potential PET-MAD choosing the steps (49 atoms): 4,168 s on 16 vCPUs (AMD EPYC).", "rev-vdW-DF2 relaxation of a molecule, and its single points in four functionals, in VASP, 2 runs (2 to 4 atoms): 132 to 197 s each on 16 vCPUs (AMD EPYC)."]}